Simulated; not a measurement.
{"formula": "HfRhBi", "space_group": "F-43m", "property": "dielectric response", "method": {"name": "r²SCAN perturbation theory, at 0 K", "program": "dft", "known_error": "In our tests of r²SCAN on salts of Pb or Bi, without spin–orbit coupling, the static permittivity was typically 17% from the measured one and up to 68% (12 crystals), and the electronic permittivity was typically 26% too low where it was over 10 (6 crystals)."}, "notes": ["The indices and the reflectance, at normal incidence, hold well below the gap and above the vibrations, and the polarisability is by Clausius and Mossotti's relation.", "The listed frequencies are harmonic, at Γ and transverse, with each degenerate set given once. Stability away from Γ wasn't calculated.", "The static permittivity is for a cell that keeps its shape, so it leaves out any part from a piezoelectric strain.", "The remaining notes are on the crystal's structure and ground state.", "The ground state's two gaps alone don't show whether spin–orbit coupling has inverted the bands.", "Without spin–orbit coupling, the gap in r²SCAN of a compound of Pb, Bi or Po can be far wider than the real one, as it is in PbTe and Bi₂Te₃."], "caution": "Some of these results are doubtful; see the notes after them.", "values": {"static_permittivity": 24.8, "electronic_permittivity": 18.5, "ionic_permittivity": 6.36, "refractive_index": 4.3, "principal_refractive_indices": [4.296, 4.296, 4.296], "birefringence": 0.0, "reflectance_below_the_gap": 0.387, "electronic_polarisability_Å3_per_formula_unit": 13.2, "static_permittivity_tensor": [[24.8, 0, 0], [0, 24.8, 0], [0, 0, 24.8]], "electronic_permittivity_tensor": [[18.5, 0, 0], [0, 18.5, 0], [0, 0, 18.5]], "born_charges_e": [{"site": "Hf", "mean": 3.15}, {"site": "Rh", "mean": -4.63}, {"site": "Bi", "mean": 1.48}], "infrared_active_frequencies_cm-1": [136, 185], "permittivity_that_each_adds": [0.65, 5.71], "other_optical_frequencies_cm-1": [], "highest_polar_longitudinal_frequency_cm-1": 213}, "structure": {"cell": {"a": 6.379}, "sites": [["Hf", "4a", 0, 0, 0], ["Rh", "4c", 0.25, 0.25, 0.25], ["Bi", "4b", 0.5, 0.5, 0.5]], "relaxed_in": "r²SCAN", "starting_structure": "a calculated one, made by putting other elements into a structure from the Materials Project or the Crystallography Open Database and relaxing it with the learned potential PET-OMat"}, "ground_state": {"method": "r²SCAN", "program": "dft", "energy_above_hull_meV_per_atom": 0, "magnetic_order": "none"}, "notes_on_the_results": {"notes": ["The k-mesh may be coarse for the vibrations. It wasn't refined further, since a small error in their forces would change the static permittivity by under 4%.", "The least direct gap is only 0.52 eV in r²SCAN, whose gaps are usually too narrow, and spin–orbit coupling is left out, so the electronic permittivity and the figures that follow from it may be far off.", "Of the 6.36 that the ions add to the mean permittivity, 5.71 comes from the vibration at 185 cm⁻¹ (kinetic energy 79% Rh and 13% Bi) and 0.65 from that at 136 cm⁻¹ (56% Hf and 44% Bi). The polar vibrations' mean frequency, weighted by what each adds and taken over inverse squares, is 178 cm⁻¹.", "The lowest optical vibration's kinetic energy is 56% Hf and 44% Bi, and the highest one's 79% Rh and 13% Bi.", "Spin–orbit coupling may invert the bands, and these values, which leave it out, could then be far off."]}, "run_times": {"this_property": ["r²SCAN DFPT Γ-point phonons, permittivity and Born charges with their ground state (3 atoms, 8×8×8 k-mesh, 12×12×12 k-mesh for the density and further k-points of its own for the field's response): 44 s on 4 vCPUs (AMD EPYC)."]}}